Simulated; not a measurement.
{"series": "the step H in the O vacancy → the vacancy + H on a nearby anion, in a cell of charge +1, at the O vacancy of amorphous In₂O₃ in a stack of amorphous HfO₂ on amorphous In₂O₃, by its depth at interface 2, amorphous In₂O₃ over amorphous HfO₂", "what_changes": "its depth, and with it the local bonds and strain, which differ from site to site", "about": "These values are gathered from the members' own records, and the series may have further members that aren't given here. A pair of members is compared in the methods that have both. The methods disagree on it if two put it in opposite orders, each by more than any stated margin, and it's otherwise too close to tell if one is within that margin. Signs are counted likewise. A percentage is null where the mean size is within the margin. Agreement between methods doesn't show that they're right.", "quantities": [{"quantity": "the barrier from the start, in eV", "methods_and_checks": ["Plane-wave PAW DFT, with waves that fade out about a cutoff of 510 eV and end at 561, the one k-point (¼, ¼, ¼) and 0.01 eV of Gaussian smearing. A learned potential proposed each route, and r²SCAN and HSE06 each relaxed its ends and its elastic band, unless a member's note says otherwise. The other hybrids are single points on HSE06's path, and the other functionals on r²SCAN's. Each member has its own lowest route, so the partner atoms can differ, as well as what the series changes. A route has a start and an end. Each is this route's own local minimum, with the reactants or the products side by side, and their lowest form can lie well under it. Against 10 measured activation energies of H₂'s reaction with dangling bonds and of the H's loss, with zero-point terms, HSE06 was 0.35 eV off on average (16% of their size). That missed our marks, but beat predicting no change between like cases. The others' mean misses were: HISS 0.36 eV (17%), r²SCAN 0.39 eV (18%). At the Si and Ge of a channel, its barriers counted from H₂ in the gas were on average 0.33 eV too low (21%), and its energies to free an H atom 0.48 eV too high (18%). Some of the measured barriers count from H₂ dissolved in the oxide, which could move that first error by 0.1 eV (6%) either way. Those are all in Si, SiGe, SiC or SiO₂, and no other material's, passivant's or step's energy was checked."], "members": [{"member": "at a depth of 0.5 Å (O189, which was bonded to two In and one Hf)", "note": "In HSE06 the program warned that an end may lie above its minimum, which would make the barrier from it too low. In HSE06 an atom over 5 Å away moves by over 0.4 Å between the ends, so the energies may include a change in the stack itself. In r²SCAN another route's end, with the products placed otherwise, lies 0.60 eV under this one's, so the barrier from there is that much higher. The two paths differ in whether In2–O73, In13–O90, In35–O216, In13–O174, In22–O75 and In35–O101 change, so some of the functionals' spread may come from that.", "HSE06": 1.01, "HISS": 1.18, "r²SCAN": 1.0}, {"member": "at a depth of 1.6 Å (O63, which was bonded to four In)", "note": "In HSE06 the program warned that an end may lie above its minimum, which would make the barrier from it too low. In r²SCAN an atom over 5 Å away moves by over 0.4 Å between the ends, so the energies may include a change in the stack itself. In r²SCAN another route's end, with the products placed otherwise, lies 2.21 eV under this one's, so the barrier from there is that much higher. The two paths differ in whether In10–O176, In33–O242, In42–O94 and In40–O176 change, so some of the functionals' spread may come from that.", "HSE06": 0.98, "HISS": 0.99, "r²SCAN": 1.13}, {"member": "at a depth of 2.6 Å (O53, which was bonded to four In)", "note": "In HSE06 O54 has left its own site at the end, and lies 0.9 Å from the vacancy's. So the vacancy has moved, and the energies that use the end include that move. In HSE06 and r²SCAN an atom over 5 Å away moves by over 0.4 Å between the ends, so the energies may include a change in the stack itself. The two paths differ in whether In2–O54, In10–O176, In28–O122, In51–O83, In10–O77, In22–O75, In40–O176, In51–O61 and In49–O223 change, so some of the functionals' spread may come from that.", "HSE06": 1.33, "HISS": 1.69, "r²SCAN": 1.22}, {"member": "at a depth of 6.5 Å (O194, which was bonded to four In)", "note": "The two paths differ in whether In13–O90, In35–O101, In38–O126, In8–O96, In13–O174, In32–O83, In39–O109, In46–O225 and In49–In50 change, so some of the functionals' spread may come from that.", "HSE06": 1.32, "HISS": 1.81, "r²SCAN": 1.11}], "agreement": {"margin": 0.05, "all methods": {"on_each_member's_sign": {"agree": 4, "disagree": 0}, "on_each_pair's_order": {"agree": 3, "disagree": 2, "too_close_to_tell": 1}}, "HISS against HSE06": {"on_each_member's_sign": {"agree": 4, "disagree": 0}, "on_each_pair's_order": {"agree": 4, "disagree": 0, "too_close_to_tell": 2}, "mean_difference": 0.257, "mean_absolute_difference_as_percent_of_the_mean_size": 22.2, "mean_absolute_difference_in_changes_between_members_as_percent_of_their_mean_size": 119.9}, "r²SCAN against HSE06": {"on_each_member's_sign": {"agree": 4, "disagree": 0}, "on_each_pair's_order": {"agree": 3, "disagree": 0, "too_close_to_tell": 3}, "mean_difference": -0.045, "mean_absolute_difference_as_percent_of_the_mean_size": 10.3, "mean_absolute_difference_in_changes_between_members_as_percent_of_their_mean_size": 86.8}}}, {"quantity": "the reverse barrier, in eV", "methods_and_checks": ["Plane-wave PAW DFT, with waves that fade out about a cutoff of 510 eV and end at 561, the one k-point (¼, ¼, ¼) and 0.01 eV of Gaussian smearing. A learned potential proposed each route, and r²SCAN and HSE06 each relaxed its ends and its elastic band, unless a member's note says otherwise. The other hybrids are single points on HSE06's path, and the other functionals on r²SCAN's. Each member has its own lowest route, so the partner atoms can differ, as well as what the series changes. A route has a start and an end. Each is this route's own local minimum, with the reactants or the products side by side, and their lowest form can lie well under it. Against 10 measured activation energies of H₂'s reaction with dangling bonds and of the H's loss, with zero-point terms, HSE06 was 0.35 eV off on average (16% of their size). That missed our marks, but beat predicting no change between like cases. The others' mean misses were: HISS 0.36 eV (17%), r²SCAN 0.39 eV (18%). At the Si and Ge of a channel, its barriers counted from H₂ in the gas were on average 0.33 eV too low (21%), and its energies to free an H atom 0.48 eV too high (18%). Some of the measured barriers count from H₂ dissolved in the oxide, which could move that first error by 0.1 eV (6%) either way. Those are all in Si, SiGe, SiC or SiO₂, and no other material's, passivant's or step's energy was checked."], "members": [{"member": "at a depth of 0.5 Å (O189, which was bonded to two In and one Hf)", "note": "In HSE06 the program warned that an end may lie above its minimum, which would make the barrier from it too low. In HSE06 an atom over 5 Å away moves by over 0.4 Å between the ends, so the energies may include a change in the stack itself. In r²SCAN another route's end, with the products placed otherwise, lies 0.60 eV under this one's, so the barrier from there is that much higher. The two paths differ in whether In2–O73, In13–O90, In35–O216, In13–O174, In22–O75 and In35–O101 change, so some of the functionals' spread may come from that.", "HSE06": 0.73, "HISS": 0.75, "r²SCAN": 0.63}, {"member": "at a depth of 1.6 Å (O63, which was bonded to four In)", "note": "In HSE06 the program warned that an end may lie above its minimum, which would make the barrier from it too low. In r²SCAN an atom over 5 Å away moves by over 0.4 Å between the ends, so the energies may include a change in the stack itself. In r²SCAN another route's end, with the products placed otherwise, lies 2.21 eV under this one's, so the barrier from there is that much higher. The two paths differ in whether In10–O176, In33–O242, In42–O94 and In40–O176 change, so some of the functionals' spread may come from that.", "HSE06": 0.6, "HISS": 0.51, "r²SCAN": 0.61}, {"member": "at a depth of 6.5 Å (O194, which was bonded to four In)", "note": "The two paths differ in whether In13–O90, In35–O101, In38–O126, In8–O96, In13–O174, In32–O83, In39–O109, In46–O225 and In49–In50 change, so some of the functionals' spread may come from that.", "HSE06": 2.16, "HISS": 2.38, "r²SCAN": 1.89}], "agreement": {"margin": 0.05, "all methods": {"on_each_member's_sign": {"agree": 3, "disagree": 0}, "on_each_pair's_order": {"agree": 2, "disagree": 0, "too_close_to_tell": 1}}, "HISS against HSE06": {"on_each_member's_sign": {"agree": 3, "disagree": 0}, "on_each_pair's_order": {"agree": 3, "disagree": 0}, "mean_difference": 0.05, "mean_absolute_difference_as_percent_of_the_mean_size": 9.5, "mean_absolute_difference_in_changes_between_members_as_percent_of_their_mean_size": 19.9}, "r²SCAN against HSE06": {"on_each_member's_sign": {"agree": 3, "disagree": 0}, "on_each_pair's_order": {"agree": 2, "disagree": 0, "too_close_to_tell": 1}, "mean_difference": -0.12, "mean_absolute_difference_as_percent_of_the_mean_size": 10.9, "mean_absolute_difference_in_changes_between_members_as_percent_of_their_mean_size": 17.9}}}, {"quantity": "the reaction energy, in eV", "methods_and_checks": ["Plane-wave PAW DFT, with waves that fade out about a cutoff of 510 eV and end at 561, the one k-point (¼, ¼, ¼) and 0.01 eV of Gaussian smearing. A learned potential proposed each route, and r²SCAN and HSE06 each relaxed its ends and its elastic band, unless a member's note says otherwise. The other hybrids are single points on HSE06's path, and the other functionals on r²SCAN's. Each member has its own lowest route, so the partner atoms can differ, as well as what the series changes. A route has a start and an end. Each is this route's own local minimum, with the reactants or the products side by side, and their lowest form can lie well under it. Against 10 measured activation energies of H₂'s reaction with dangling bonds and of the H's loss, with zero-point terms, HSE06 was 0.35 eV off on average (16% of their size). That missed our marks, but beat predicting no change between like cases. The others' mean misses were: HISS 0.36 eV (17%), r²SCAN 0.39 eV (18%). At the Si and Ge of a channel, its barriers counted from H₂ in the gas were on average 0.33 eV too low (21%), and its energies to free an H atom 0.48 eV too high (18%). Some of the measured barriers count from H₂ dissolved in the oxide, which could move that first error by 0.1 eV (6%) either way. Those are all in Si, SiGe, SiC or SiO₂, and no other material's, passivant's or step's energy was checked."], "members": [{"member": "at a depth of 0.5 Å (O189, which was bonded to two In and one Hf)", "note": "In HSE06 the program warned that an end may lie above its minimum, which would make the barrier from it too low. In HSE06 an atom over 5 Å away moves by over 0.4 Å between the ends, so the energies may include a change in the stack itself. In r²SCAN another route's end, with the products placed otherwise, lies 0.60 eV under this one's, so the barrier from there is that much higher. The two paths differ in whether In2–O73, In13–O90, In35–O216, In13–O174, In22–O75 and In35–O101 change, so some of the functionals' spread may come from that.", "HSE06": 0.28, "HISS": 0.43, "r²SCAN": 0.37}, {"member": "at a depth of 1.6 Å (O63, which was bonded to four In)", "note": "In HSE06 the program warned that an end may lie above its minimum, which would make the barrier from it too low. In r²SCAN an atom over 5 Å away moves by over 0.4 Å between the ends, so the energies may include a change in the stack itself. In r²SCAN another route's end, with the products placed otherwise, lies 2.21 eV under this one's, so the barrier from there is that much higher. The two paths differ in whether In10–O176, In33–O242, In42–O94 and In40–O176 change, so some of the functionals' spread may come from that.", "HSE06": 0.38, "HISS": 0.48, "r²SCAN": 0.52}, {"member": "at a depth of 6.5 Å (O194, which was bonded to four In)", "note": "The two paths differ in whether In13–O90, In35–O101, In38–O126, In8–O96, In13–O174, In32–O83, In39–O109, In46–O225 and In49–In50 change, so some of the functionals' spread may come from that.", "HSE06": -0.84, "HISS": -0.57, "r²SCAN": -0.79}], "agreement": {"margin": 0.05, "all methods": {"on_each_member's_sign": {"agree": 3, "disagree": 0}, "on_each_pair's_order": {"agree": 2, "disagree": 0, "too_close_to_tell": 1}}, "HISS against HSE06": {"on_each_member's_sign": {"agree": 3, "disagree": 0}, "on_each_pair's_order": {"agree": 2, "disagree": 0, "too_close_to_tell": 1}, "mean_difference": 0.173, "mean_absolute_difference_as_percent_of_the_mean_size": 34.7, "mean_absolute_difference_in_changes_between_members_as_percent_of_their_mean_size": 13.9}, "r²SCAN against HSE06": {"on_each_member's_sign": {"agree": 3, "disagree": 0}, "on_each_pair's_order": {"agree": 3, "disagree": 0}, "mean_difference": 0.0933, "mean_absolute_difference_as_percent_of_the_mean_size": 18.7, "mean_absolute_difference_in_changes_between_members_as_percent_of_their_mean_size": 7.4}}}]}